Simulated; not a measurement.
{"formula": "Y5P4O", "space_group": "I4", "property": "Bader charges", "method": {"name": "r²SCAN, with Bader's analysis of the density", "program": "our DFT code", "known_error": "In our tests on over 100 crystals, our DFT code's and VASP's mean charges of an element differed by 0.01 e in the median, and by about 0.3 e at most, in perchlorates, where our DFT code's match a calculation with all the electrons."}, "notes": ["A Bader charge is not an oxidation state: in a salt it's usually smaller, and in an alloy it also counts how the atoms share the space.", "Our own script averages the atoms' charges, and gives any maximum of the density on a bond between two like atoms of a non-metal or metalloid to those atoms.", "Electrons between the atoms, as in an electride, count as an atom's unless the density has a maximum there."], "structure": {"cell": {"a": 8.725, "c": 5.623}, "sites": [["Y", "2a", 0, 0, 0], ["Y", "8c", 0.0976, 0.2904, 0.4429], ["P", "8c", 0.0964, 0.2992, 0.9429], ["O", "2a", 0, 0, 0.3929]], "relaxed_in": "r²SCAN", "starting_structure": "a calculated one from the Alexandria database"}, "values": {"mean_charges_e": {"Y": 1.85, "P": -1.93, "O": -1.51}, "mean_basin_volumes_Å3": {"Y": 15.1, "P": 30.1, "O": 18.1}}, "ground_state": {"method": "r²SCAN", "program": "our DFT code", "energy_above_hull_meV_per_atom": 80, "magnetic_order": "none"}, "run_times": {"this_property": ["Our DFT code, r²SCAN single point with Bader charges (10 atoms, 384 k-points): 48 s on 4 vCPUs (Intel Xeon)."]}}